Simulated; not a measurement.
{"formula": "Rb2SnBr6", "space_group": "Fm-3m", "property": "relaxed structure and ground state", "method": {"name": "r²SCAN+D3", "program": "dft", "in_general": "The crystal is relaxed with density functional theory in a plane-wave PAW code, using r²SCAN+D3, with spin. That is r²SCAN, a meta-GGA functional, with the D3(BJ) correction for dispersion forces. DFT starts from a learned potential's guess (PET-MAD or PET-OMat) where that lies near the starting structure, and from the starting structure too where the guess goes far. A few collinear magnetic orders are tried wherever a moment survives, and the relaxation keeps the starting symmetry unless such an order lowers it. All this is at 0 K, for perfectly ordered crystals, without zero-point energy, spin–orbit coupling or a Hubbard U. D3 adds an attraction between pairs of atoms, whose strength goes by their elements and their numbers of neighbours. It is used with Becke–Johnson damping and without its three-body term. D4 has one, but its pair terms differ too, since they depend on charges and have other fitted numbers. In the binding between layers, chains or molecules, that difference outweighed the triples in about half of 38 crystals that we compared. For some elements the pairs' strength can change abruptly with the number of neighbours, which put steps of up to 75 meV per atom in the energies of their measured crystals as we scaled the cells. Such steps turned up with Cr, Mn, Fe, Co, Ni, Ge, Mo, Tc, Ru, Pd, In, Sn, W, Re, Tl and Pb, though seldom with some of them."}, "notes": ["The dispersion term of r²SCAN+D3 can change abruptly with an atom's number of neighbours. As we scaled measured crystals' cells, this put steps of up to 6 meV per atom in the energies of some with Sn. We didn't check this crystal or its elements' references for such a step. One could make its cell and energy wrong."], "values": {"volume_Å3_per_atom": 33.35, "density_g_per_cm3": 4.25, "formation_energy_eV_per_atom": -1.407, "band_gap_eV": 1.6, "least_direct_gap_eV": 1.6, "magnetic_order": "none"}, "structure": {"cell": {"a": 10.628}, "sites": [["Rb", "8c", 0.25, 0.25, 0.25], ["Sn", "4a", 0, 0, 0], ["Br", "24e", 0.2461, 0, 0]], "relaxed_in": "r²SCAN+D3", "starting_structure": "a calculated one from the Materials Project", "before_relaxation": {"space_group": "Fm-3m", "cell": {"a": 10.782}, "sites": [["Rb", "8c", 0.25, 0.25, 0.25], ["Sn", "4a", 0, 0, 0], ["Br", "24e", 0.2432, 0, 0]]}}, "notes_on_the_results": {"notes": ["Relaxed Rb₂SnBr₆: space group Fm-3m, 9 atoms in the primitive cell, 33.35 Å³ per atom, 4.25 g/cm³", "Neighbours: Rb has 12 Br at 3.76 Å [RbBr₁₂ cuboctahedron]. Sn has 6 Br at 2.62 Å [SnBr₆ octahedron]. Br has 1 Sn at 2.62 Å and 4 Rb at 3.76 Å.", "Formation energy: −1.407 eV per atom, from bcc Rb (space group Im-3m), grey Sn (space group Fd-3m) and solid Br₂ (space group Cmce).", "Magnetism: no moments survive from a start with parallel spins.", "Band gap (r²SCAN+D3): 1.60 eV, direct, at Γ."]}, "run_times": {"this_calculation": ["r²SCAN+D3 single point, 2 runs (9 atoms): 4 s (3×3×3 k-mesh, spin-polarised) and 7 s (5×5×5 k-mesh) on 4 vCPUs (AMD EPYC).", "r²SCAN+D3 relaxation (9 atoms, 3×3×3 k-mesh, 5 steps): 9 s on 4 vCPUs (AMD EPYC).", "r²SCAN+D3 single point with band energies, 2 runs (9 atoms, 3×3×3 k-mesh): 5 s (bands at 2 k-points) and 7 s (bands at 20 k-points) on 4 vCPUs (AMD EPYC).", "s-dftd3, D3 dispersion energies at several volumes (9 atoms): 2 s on 4 vCPUs (AMD EPYC).", "Together these used 2.3 vCPU-minutes."]}}